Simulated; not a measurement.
{"formula": "Si0.633Tc0.367C", "space_group": "F-43m", "property": "random alloy", "of": {"alloy": "Si1-xTcxC", "x": 0.367}, "method": {"name": "r²SCAN on a special quasirandom cell of 60 atoms, at 0 K and without the entropy of mixing", "program": "The DFT code, and icet 4.0 for the arrangement", "known_error": "We have no test on such alloys, and in our tests on eight alloys of two metals, the mixing energy missed the measured or fitted one by 17 meV per atom on average, and by 48 in Cu–Au."}, "notes": ["The cell's spins were started in the ferromagnetic order that was found for TcC. No other start was tried, so a lower state may exist, and a real alloy's spins may be disordered. The mixing energy is taken from each end member's own lowest state, which for SiC has no moments.", "In our tests on metals, r²SCAN made strong magnets' moments 14% too large on average, and gave moments to many that have no magnetic order, which can also shift a mixing energy.", "The distances are means over each shared site's 4 nearest atoms.", "Technetium has no stable isotope, so this crystal is radioactive."], "structure": {"cell": {"a": 4.46}, "sites": [[{"Si": 0.633, "Tc": 0.367}, "4a", 0, 0, 0], ["C", "4c", 0.25, 0.25, 0.25]], "relaxed_in": "r²SCAN", "starting_structure": "one between the relaxed SiC and TcC, both begun in the structure of SiC, which is a measured one from the Crystallography Open Database"}, "values": {"mixing_energy_meV_per_atom": 240.1, "interaction_parameter_eV_per_shared_site": 2.068, "formation_energy_eV_per_atom": 0.208, "net_spin_moment_μB_per_atom": 0.03, "mean_sizes_of_spin_moments_in_atomic_spheres_μB": {"Tc": 0.2}, "density_g_per_cm3": 4.92, "volume_Å3_per_atom": 11.09, "volume_above_vegards_law_percent": 0.9, "mean_nearest_neighbour_distances_Å": {"Si–C": 1.89, "Tc–C": 2.04}}, "ground_state": {"method": "r²SCAN", "program": "dft", "energy_above_hull_meV_per_atom": 493}, "notes_on_the_results": {"notes": ["The cell has no gap in r²SCAN, so HSE06 wasn't run.", "Among measured and predicted phases the hull is of C, Tc4Si7 (Cm) and TcSi (P2_13), and lies 253 meV per atom below the end members in this structure, from which the mixing energy is taken.", "The mixing energy takes the end members on the cell's own k-points, and would be 240.1 meV per atom with them on their usual meshes. In our tests on small cells of metals, the k-points left errors of up to 4 meV per atom in the mixing energy.", "Of its spins, 1 of the 3 on Tc ended against the net moment, and 1 of the 3 on Tc had turned over.", "The structure is the supercell's average, in SiC's symmetry, and the atoms lie up to 0.36 Å from its sites. A learned potential took the relaxation's first steps, and DFT finished it.", "The formation energy is relative to diamond Si, hcp Tc and graphite."]}, "run_times": {"this_property": ["r²SCAN single point, 2 runs (2 atoms): 6 s (12×12×12 k-mesh) and 9 s (432 k-points, spin-polarised) on 4 vCPUs (Intel Xeon).", "r²SCAN relaxation (2 atoms, 432 k-points, 4 steps): 5 s on 4 vCPUs (Intel Xeon).", "r²SCAN single point with band energies, 4 runs (2 atoms, 432 k-points): from 3 s (bands at 4 k-points) to 6 s (bands at 23 k-points) on 4 vCPUs (Intel Xeon), summing to 19 s.", "The learned potential PET-MAD, first guess at the structure, which DFT may not use (2 atoms): 10 s on 4 vCPUs (AMD EPYC).", "r²SCAN single point, 15 runs: from 3 s (2 atoms, 13×13×13 k-mesh, light settings) to 79 s (2 atoms, 4,500 k-points, spin-polarised) on 4 vCPUs, summing to 2.9 min.", "r²SCAN single point, 2 runs (spin-polarised): 9 s (8 atoms, 1,024 k-points, light settings) and 3.7 min (60 atoms, 150 k-points) on 16 vCPUs.", "r²SCAN relaxation, 6 runs: from 5 s (2 atoms, 11×11×11 k-mesh, spin-polarised, 2 steps) to 31 s (4 atoms, 768 k-points, spin-polarised, 5 steps) on 4 vCPUs, summing to 85 s.", "r²SCAN relaxation, 5 runs: from 10 s (8 atoms, 512 k-points, 5 steps) to 8.9 min (60 atoms, 64 k-points, spin-polarised, 5 steps) on 16 vCPUs (Intel Xeon), summing to 10 min.", "r²SCAN single point with band energies, 2 runs (2 atoms, 20×20×20 k-mesh, spin-polarised): 15 s (bands at 22 k-points) and 30 s (bands at 256 k-points) on 4 vCPUs (Intel Xeon).", "The learned potential PET-OMat, relaxations of the shaken end members, with the choice of their supercell (60 atoms): 57 s on 4 vCPUs (Intel Xeon).", "icet and the learned potential PET-OMat, search for a special quasirandom structure, and its relaxation to start DFT from (60 atoms): 21 s on 4 vCPUs (Intel Xeon).", "r²SCAN relaxation, unconverged (60 atoms, 64 k-points, spin-polarised, 6 steps): 13 min on 16 vCPUs (Intel Xeon).", "Together these used 7.8 vCPU-hours.", "Its runs, timed or not, include those on its pure end members."]}}